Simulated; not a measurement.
{"formula": "Mo3SCl7", "space_group": "P3m1", "property": "refractive index and optical absorption", "method": {"name": "r²SCAN+U+rVV10 by independent particles, moved to HSE06's gap, without excitons, local fields, phonons or spin–orbit coupling", "program": "dft", "known_error": "We have no test on magnets, and in our tests on 54 other crystals with direct gaps over 1.2 eV, it missed the refractive index measured below the gap by 3% on average."}, "notes": ["In a magnet one shift for all transitions is crude, and those within an ion's own shell, which colour many such crystals, are missing. Its magnetic order, with its orbitals, has less symmetry than the given structure, and so adds to any difference between polarisations. Domains, or warmth, would average that part out. Local fields would lower the index and the absorption most for light polarised perpendicular to its layers. In our tests on four layered semiconductors, that index less the one within the layers was 0.2 to 0.6 too high, so a large birefringence may be half the real one, and a small one many times too small or of the wrong sign.", "The onsets share the error of HSE06's gap. In our one test on a magnet of a 4d or 5d metal HSE06's gap was about 2 eV wider than the measured one, and in 44 magnetic insulators of 3d metals it missed by 0.7 eV on average.", "The remaining notes are on the crystal's structure and ground state.", "r²SCAN+U+rVV10 can choose the wrong magnetic order, or give one to a crystal that really has none."], "caution": "Some of these results are doubtful; see the notes after them.", "values": {"refractive_index_at_long_wavelengths": 2.17, "electronic_permittivity": 4.7, "refractive_index_at_589_nm": 2.28, "refractive_index_at_589_nm_by_polarisation": {"across c": 2.33, "along c": 2.17}, "birefringence_at_long_wavelengths": 0.125, "birefringence_at_589_nm": 0.159, "abbe_number": null, "onset_of_direct_absorption_at_1_per_μm_eV": 2.94, "onset_above_band_gap_eV": 0.68, "onset_of_direct_absorption_at_10_per_μm_eV": 3.62, "direct_absorption_at_589_nm_per_μm": 0, "efficiency_of_an_ideal_solar_cell_0.5_μm_thick_by_direct_absorption_percent": 3.6}, "structure": {"cell": {"a": 7.195, "c": 5.824}, "sites": [["Mo", "3d", 0.1625, 0.8375, 0], ["S", "1a", 0, 0, 0.2379], ["Cl", "1b", "1/3", "2/3", 0.7462], ["Cl", "3d", 0.4958, 0.5042, 0.2333], ["Cl", "3d", 0.8372, 0.1628, 0.7557]], "relaxed_in": "r²SCAN+U+rVV10 (U = 2.7 eV on Mo)", "starting_structure": "a calculated one, made by putting other elements into a structure from the Materials Project or the Crystallography Open Database and relaxing it with the learned potential PET-OMat"}, "ground_state": {"method": "r²SCAN+U+rVV10", "program": "dft", "energy_above_hull_meV_per_atom": 18, "magnetic_order": "ferrimagnetic", "kind_of_order_is_decided_in_this_method": false}, "notes_on_the_results": {"notes": ["Every transition is moved down by 0.18 eV, which makes the least direct gap 2.66 eV, as in HSE06. The band gap in HSE06 is 2.26 eV, and without a phonon or the flip of a spin nothing is absorbed between the two.", "The transition across r²SCAN+U+rVV10's least direct gap, at L, is weak: its Kane energy 2|p|²/m is 0.05 eV, as a mean over polarisations (0.05 across c and 0.06 along c). The first transition at that point whose mean Kane energy is 1 eV or more lies 1.52 eV higher.", "Some polarisation reaches 1 per μm at 2.91 eV, and at 3.15 eV all of them do, a spread of 0.24 eV. By axis, it is first reached at 2.92 eV across c and 3.13 eV along c. In between, the strongest absorption falls back to 0.97 per μm, at 3.04 eV.", "Up to 10 eV, the mean ε₂, smoothed by 0.1 eV, has a peak of 5.3 at 5.8 eV.", "The mean index rises by 0.0986 from 656 to 486 nm, for an Abbe number of 13.0, which doesn't count, since the crystal absorbs at or near those wavelengths.", "Sunlight (AM1.5G) offers 9.6 mA/cm² above the band gap of 2.26 eV, of which a film 500 nm thick on a mirror, with no reflection at its front, absorbs 2.1 by direct transitions. With only the radiative loss of a perfect absorber with that gap, a film's efficiency would be 3.6%.", "The order of its spins splits polarisations that the given structure makes alike, so the spread of the onsets is unsure, and the birefringence may owe something to that order.", "The remaining notes are on the crystal's structure and ground state.", "The crystal's relaxation moved far from the starting structure.", "The magnetic order is undecided, since most of the net moment is that of Mo spins, alone or in chains or layers, on which the other spins' couplings largely cancel, and no order was obtained that differs only in that these alternate.", "In its magnetic order, a distortion strains the crystal by up to 1.5% and shifts atoms by up to 0.04 Å, which is averaged out in the structure that is given.", "A U works against bonds between atoms of Mo or W, and favours moments in their place. In this crystal, atoms of Mo or W have moments, and their polyhedra share edges or faces. Not all such neighbours really bond. But if these do, their moments, their couplings and the gap may be false, and a form with shorter bonds may be more stable.", "The gap in r²SCAN+U+rVV10 may be too narrow, but a U on Mo or W can also open a gap in a crystal that is really a metal."]}, "run_times": {"this_property": ["HSE06 single point with band energies (11 atoms, 36 k-points, bands at 6 k-points, spin-polarised): 25 s on 16 vCPUs (AMD EPYC).", "PBEsol+U single point (11 atoms, 12 k-points, spin-polarised): 10 s on 4 vCPUs (Intel Xeon).", "HSE06 single point (11 atoms, 36 k-points, spin-polarised): 23 s on 16 vCPUs (AMD EPYC).", "r²SCAN+U+rVV10 single point with independent-particle optics (11 atoms, 160 k-points, 80-point k-mesh for the optics, 114 bands, k·p interpolation between the k-points, spin-polarised): 25 s on 16 vCPUs (AMD EPYC).", "r²SCAN+U+rVV10 single point with independent-particle optics (11 atoms, 160 k-points, 1 k-point for the optics, 37 empty bands, spin-polarised): 64 s on 16 vCPUs (Intel Xeon).", "Together these used 37 vCPU-minutes."]}}